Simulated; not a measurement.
{"formula": "Ni2WSe4", "space_group": "I-42m", "property": "lattice thermal conductivity", "of": {"temperature_K": 300}, "method": {"name": "the phonons' Boltzmann equation with three-phonon, four-phonon and isotope scattering but none by electrons or spins, and wave-like tunnelling between branches, on forces from r²SCAN+rVV10", "program": "The DFT code, phono3py 4.13 and FourPhonon 1.3, with our own scripts for the force constants", "known_error": "In our test on six metals, against the lattice's part in published calculations that have the electrons' scattering, three came within 15% and three were about 2 to 4 times too high, and four carbides and nitrides that we checked for their high values were 4 to 9 times too high."}, "notes": ["The crystal is taken as perfectly ordered, and any mixing of its elements on one kind of site, as in a solid solution, would usually lower the conductivity, and greatly if their masses differ widely.", "The conductivity is a mean over directions, for the perfect lattice as it is at 0 K, whether or not that survives to this temperature.", "The force constants were fitted to the forces in 72 randomly displaced supercells, without the long-range forces of Born charges, which need a gap.", "Across weak bonds the value is the least sure: in three layered crystals, other random supercells moved it by 11 to 24%, and the ratio of the best direction to the worst by up to 37%.", "The forces are those of the antiferromagnetic state that was calculated, at 0 K. Heat that the spins carry is left out, and so is their scattering of phonons. That scattering would lower the lattice's part, above all where the spins are disordered.", "The strongest bonds set the cubic forces' share, which says little of a loosely held atom.", "The carriers' medians are weighted by the heat that each mode carries, and that of the free path needn't be the product of the other two. These medians follow whichever modes still carry the heat, so more scattering can raise them.", "The carriers' speed along a direction is only its part that way, and the figures that name no direction are of the mean.", "Branches are counted from the lowest at each wavevector.", "The phonons' mesh has 1,694 wavevectors, and a listed mode's share of the heat is that of all its equivalent wavevectors together. The modes nearest Γ also stand for the longer waves that the mesh misses, so their shares, and those of the lowest frequencies, depend on the mesh. The four-phonon rates are sampled at random, so the lifetime and share of a mode that is scattered mostly that way can be far off.", "Tunnelling between branches is in the conductivity, and is left out of the shares of the heat and of the medians.", "The heat capacity and the diffusivity too are the vibrations' alone.", "The supercells' electrons are smeared by 0.2 eV, which weakens any anomaly that comes from the Fermi surface.", "Wavevectors q are in the reciprocal axes of the conventional cell.", "The values leave out spin–orbit coupling.", "The remaining notes are on the crystal's structure and ground state.", "Without a U, r²SCAN+rVV10 can turn an insulating sulfide or selenide with moments into a metal, as r²SCAN did GaV₄S₈ in our tests, though most such metals had no gap in HSE06 either.", "r²SCAN+rVV10 can give a metal moments that are too large, or that the real one lacks, and can choose the wrong order."], "caution": "Some of these results are doubtful; see the notes after them.", "values": {"conductivity_W_per_m_K": 3.7, "conductivity_by_axis_W_per_m_K": {"a": 5.0, "b": 5.0, "c": 1.0}, "isotopically_pure_conductivity_W_per_m_K": 3.7, "conductivity_in_100_nm_grains_W_per_m_K": 2.6, "conductivity_by_axis_within_one_100_nm_grain_W_per_m_K": {"a": 3.6, "b": 3.6, "c": 0.58}, "frequency_below_which_heat_is_carried_in_100_nm_grains_cm-1": {"50%": 45, "90%": 116}, "percent_of_heat_by_the_lowest_three_branches_in_100_nm_grains": 63, "lattice_thermal_diffusivity_mm2_per_s": 2.1, "isochoric_heat_capacity_MJ_per_m3_K": 1.72, "heat_carriers": {"median_free_path_nm": 33, "median_speed_km_per_s": 1.5, "median_lifetime_ps": 18, "percent_of_heat_capacity_that_carries_half_the_heat": 2.0}, "heat_carriers_along_the_best_direction": {"median_speed_km_per_s": 1.2, "median_lifetime_ps": 16, "percent_of_heat_capacity_that_carries_half_the_heat": 1.4}, "heat_carriers_along_the_worst_direction": {"median_speed_km_per_s": 0.99, "median_lifetime_ps": 34, "percent_of_heat_capacity_that_carries_half_the_heat": 0.28}, "frequency_below_which_heat_is_carried_cm-1": {"50%": 40, "90%": 94}, "percent_of_heat_by_frequency_cm-1": {"0 to 20": 13, "20 to 40": 37, "40 to 60": 27, "60 to 80": 11, "80 to 100": 3, "100 to 120": 2, "120 to 140": 2, "over 140": 5}, "percent_of_heat_by_branch": {"1": 16, "2": 26, "3": 30, "4": 6, "5": 7, "6": 3, "7 to 21": 11}, "modes_that_carry_the_most_heat": [{"branch": 3, "at": "q = (1/11, 0, 1/7)", "equivalent_wavevectors": 8, "frequency_cm-1": 22, "speed_km_per_s": 3.5, "lifetime_ps": 47, "percent_of_heat": 3.0}, {"branch": 3, "at": "q = (1/11, 0, 0)", "equivalent_wavevectors": 4, "frequency_cm-1": 21, "speed_km_per_s": 3.7, "lifetime_ps": 54, "percent_of_heat": 2.5}, {"branch": 3, "at": "q = (2/11, 1/11, 1/7)", "equivalent_wavevectors": 16, "frequency_cm-1": 43, "speed_km_per_s": 3.1, "lifetime_ps": 24, "percent_of_heat": 2.0}, {"branch": 2, "at": "q = (1/11, 0, 0)", "equivalent_wavevectors": 4, "frequency_cm-1": 9, "speed_km_per_s": 1.6, "lifetime_ps": 210, "percent_of_heat": 1.9}, {"branch": 3, "at": "q = (1/11, 1/11, 1/7)", "equivalent_wavevectors": 8, "frequency_cm-1": 27, "speed_km_per_s": 3.0, "lifetime_ps": 40, "percent_of_heat": 1.8}, {"branch": 2, "at": "q = (2/11, 1/11, 1/7)", "equivalent_wavevectors": 16, "frequency_cm-1": 27, "speed_km_per_s": 2.4, "lifetime_ps": 32, "percent_of_heat": 1.6}, {"branch": 2, "at": "q = (1/11, 1/11, 1/7)", "equivalent_wavevectors": 8, "frequency_cm-1": 20, "speed_km_per_s": 2.3, "lifetime_ps": 54, "percent_of_heat": 1.4}, {"branch": 3, "at": "q = (2/11, 1/11, 2/7)", "equivalent_wavevectors": 16, "frequency_cm-1": 44, "speed_km_per_s": 2.9, "lifetime_ps": 21, "percent_of_heat": 1.4}], "heat_capacity_weighted_anharmonic_linewidth_percent_of_frequency": 1.3, "cubic_forces_at_classical_thermal_displacements_percent_of_harmonic": 18, "four_phonon_percent_of_heat_carrying_phonons_scattering": 16, "tunnelling_percent_of_conductivity": 2}, "structure": {"cell": {"a": 5.47, "c": 10.568}, "sites": [["Ni", "4c", 0, 0.5, 0], ["W", "2a", 0, 0, 0], ["Se", "8i", 0.2471, 0.2471, 0.374]], "relaxed_in": "r²SCAN+rVV10", "starting_structure": "a calculated one from the Alexandria database"}, "ground_state": {"method": "r²SCAN+rVV10", "program": "dft", "energy_above_hull_meV_per_atom": 133, "magnetic_order": "antiferromagnetic"}, "notes_on_the_results": {"notes": ["Its phonons live so long that scattering by electrons, which is left out, may well dominate. So the conductivity may be several times too high, and fall too fast with temperature.", "In r²SCAN+rVV10 the crystal has no gap, or one of under 0.1 eV. Heat that electrons carry, which is most of a good metal's, is left out, and so is their scattering of phonons. In our test, InAs, InSb and black phosphorus, whose calculated gaps are under 0.1 eV, came within 13% of their measured conductivities. Cu, TiC and θ-TaN came within 15% of the lattice's part in published calculations that have that scattering, but W was 4 times as high. Al was about 2 to 3.5 times as high as published even without it. TiN, HfN, TaC and NbC, which were checked for their high values, were 4 to 9 times as high as published lattice parts.", "The conductivity would be 22% higher without four-phonon scattering, and 2% lower in the relaxation-time approximation.", "Our own correction for the longest sound waves, which phono3py's mesh samples poorly, gives 7% of the conductivity.", "The grains' walls are taken to scatter every phonon. The conductivity in grains includes 0.09 W/(m K) of tunnelling, which was calculated again with the walls' scattering added to the modes' widths. The values by axis within one grain include tunnelling.", "By the fitted force constants, the lowest optical mode at Γ is 76 cm⁻¹, with 53% of its kinetic energy on Ni and 47% on Se; and the lowest mode of the waves that double the cell, at the zone-boundary point q = (0, 0, 1), is 28 cm⁻¹, moving the atoms mostly perpendicular to c, with 50% of its kinetic energy on Se, 31% on W and 19% on Ni. Under 40 cm⁻¹ the fit can be off by tens of cm⁻¹, and can hide a weak instability. A mode can be low because its atoms are heavy, so these shares needn't show which atom is held most loosely.", "A separate calculation of its harmonic spectrum, by frozen waves, found no imaginary mode at its own wavevectors."]}, "run_times": {"this_property": ["Drawing of randomly displaced supercells: 1 s on 4 vCPUs (AMD EPYC).", "r²SCAN+rVV10 single point, 76 runs (spin-polarised): from 36 s (42 atoms, 16 k-points) to 9.4 min (70 atoms, 24 k-points) on 16 vCPUs, summing to 3.9 h.", "phono3py and FourPhonon, phonon Boltzmann transport with three-phonon scattering and randomly sampled four-phonon processes, after a fit of force constants to given forces (7 atoms, 1,694 three-phonon q-points): 3.8 min on 16 vCPUs (AMD EPYC).", "Together these used 63 vCPU-hours."]}}